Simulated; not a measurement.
{"formula": "Mg3SnTe4", "space_group": "P2/c", "property": "lattice thermal conductivity", "of": {"temperature_K": 600}, "method": {"name": "the phonons' Boltzmann equation with three-phonon, four-phonon and isotope scattering, and wave-like tunnelling between branches, on forces from r²SCAN+rVV10", "program": "The DFT code, phono3py 4.13 and FourPhonon 1.3, with our own scripts for the force constants", "known_error": "In our tests near 300 K, some in PBEsol, crystals that were too anharmonic for this method or had imaginary modes came out at 0.3 to 4 times the measured value."}, "notes": ["The crystal is taken as perfectly ordered, and any mixing of its elements on one kind of site, as in a solid solution, would usually lower the conductivity, and greatly if their masses differ widely.", "An element's sites are numbered in the order in which the structure lists them.", "Wavevectors q are in the reciprocal axes of the conventional cell.", "The values leave out spin–orbit coupling.", "The remaining notes are on the crystal's structure and ground state.", "Without spin–orbit coupling, a narrow gap in r²SCAN+rVV10 of a compound of Sb, Te, Hg or Tl can be too wide as well as too narrow."], "caution": "Some of these results are doubtful; see the notes after them.", "structure": {"cell": {"a": 7.409, "b": 8.557, "c": 7.401, "beta": 109.41}, "sites": [["Mg", "2e", 0, 0.1234, 0.25], ["Mg", "2e", 0, 0.6264, 0.25], ["Mg", "2f", 0.5, 0.8768, 0.25], ["Sn", "2f", 0.5, 0.3737, 0.25], ["Te", "4g", 0.2348, 0.3664, 0.501], ["Te", "4g", 0.2463, 0.1176, 0.9911]], "relaxed_in": "r²SCAN+rVV10", "starting_structure": "a calculated one from the Alexandria database"}, "values": {"conductivity_W_per_m_K": null}, "ground_state": {"method": "r²SCAN+rVV10", "program": "dft", "energy_above_hull_meV_per_atom": 49, "magnetic_order": "none"}, "notes_on_the_results": {"notes": ["The conductivity isn't settled, since in displacements as large as thermal motion's at 600 K the cubic forces are 35.4% of the harmonic ones, and we trust force constants of the lattice at rest only up to 30%. The fitted force constants give no imaginary phonon.", "Its phonons' widths are on average 20.1% of their frequencies, counting none as over 100%, where we trust this perturbation theory only up to 8%. Without four-phonon scattering, whose calculated rates are unsure once they are so high, the mean width would be 12.5%. The solution itself came to 0.85 W/(m K), as a mean over directions. That and the figures below may be far off, and count as no values. In our tests, crystals that were too anharmonic mostly came out at 0.4 to 0.9 times their measured conductivities, but CuI at 4 times. The force constants were fitted to the forces in 86 randomly displaced supercells, with Born charges found by perturbation theory with r²SCAN.", "By direction, the solution came to 0.87 W/(m K) along a, 0.84 along b and 0.87 along c, and its principal values are 0.81, 0.84 and 0.90. The lowest lies 34° from the normal to b and c.", "The heat capacity is 1.49 MJ/(m³ K). In displacements as large as classical thermal motion's, the cubic forces are 35% of the harmonic ones. The strongest bonds set that figure, which says little of a loosely held atom. Over all the modes, most of which carry little heat, the phonons' widths are on average 20.1% of their frequencies, and would be 12.5% without four-phonon scattering. Four-phonon collisions make 19% of the scattering of those that carry the heat.", "Half of the heat is carried by phonons below 31 cm⁻¹, and nine tenths below 67, in a spectrum that reaches 259. Half is carried by free paths of over 14 nm, in modes that hold 0.49% of the heat capacity. Half is carried by phonons that are faster than 2.0 km/s, and half by those that live longer than 6.0 ps. These medians follow whichever modes still carry the heat, so more scattering can raise them.", "By frequency, 26% of the heat is carried below 20 cm⁻¹, and from there, in steps of 10 cm⁻¹, the shares are 22, 15, 16, 9, 3, 2, 1 and 2%, with 5% above 100. By branch, counted from the lowest at each wavevector, the first 6 carry 45, 17, 19, 3, 3 and 1%, and the other 42 together 13%.", "These are the 8 modes with the largest shares of the heat on this mesh of 567 wavevectors, each with its number of equivalent wavevectors, its frequency, speed and lifetime, and their joint share: branch 1 at q = (0, 1/7, 0), ×2, 11 cm⁻¹, 2.0 km/s, 140 ps, 7.1%; branch 2 at q = (1/9, 0, −1/9), ×2, 13 cm⁻¹, 2.1 km/s, 110 ps, 4.9%; branch 1 at q = (1/9, 0, −1/9), ×2, 13 cm⁻¹, 2.1 km/s, 110 ps, 4.9%; branch 3 at q = (0, 0, 1/9), ×2, 21 cm⁻¹, 3.9 km/s, 20 ps, 3.1%; branch 1 at q = (1/9, 1/7, 1/9), ×4, 21 cm⁻¹, 1.9 km/s, 51 ps, 2.8%; branch 3 at q = (1/9, 0, 0), ×2, 21 cm⁻¹, 3.9 km/s, 18 ps, 2.8%; branch 1 at q = (1/9, 1/7, 0), ×4, 16 cm⁻¹, 2.1 km/s, 29 ps, 2.4%; branch 1 at q = (1/9, 0, 1/9), ×2, 18 cm⁻¹, 2.1 km/s, 61 ps, 2.1%. The modes nearest Γ also stand for the longer waves that the mesh misses, so their shares, and those of the lowest frequencies, depend on the mesh. The four-phonon rates are sampled at random, so the lifetime and share of a mode that is scattered mostly that way can be far off.", "It would be 17% higher without four-phonon scattering, the same with one isotope of each element, and the same by relaxation times, which treat every collision as resisting the flow. Tunnelling between modes gives 35% of it, or 0.30 W/(m K), which is left out of the shares of the heat above. Our own correction for the longest sound waves, which phono3py's mesh samples poorly, gives 10% of the conductivity. In grains of 100 nm, whose walls scatter every phonon, it is 0.70 W/(m K), or 82% as much. That includes 0.30 W/(m K) of tunnelling, which was calculated again with the walls' scattering added to the modes' widths. Of the heat in those grains, tunnelling aside, half is carried below 40 cm⁻¹ and nine tenths below 82, and the lowest three branches carry 73%. With tunnelling, the conductivity within such a grain is 0.71 W/(m K) along a, 0.68 along b and 0.71 along c. Tunnelling isn't calculated again for the mean values without four-phonon scattering and with one isotope of each element, but is held at 0.30 W/(m K).", "By the fitted force constants, the lowest optical mode at Γ is 46 cm⁻¹, with 51% of its kinetic energy on Te (28% on Te1 and 23% on Te2), 39% on Sn and 10% on Mg; and the lowest mode of the waves that double the cell, at q = (0, 1/2, 0), is 39 cm⁻¹, with 59% of its kinetic energy on Te (54% on Te1) and 34% on Sn. Under 40 cm⁻¹ the fit can be off by tens of cm⁻¹, and can hide a weak instability. A mode can be low because its atoms are heavy, so these shares needn't show which atom is held most loosely.", "At 600 K its phonons are strongly damped. Heat then also shifts their frequencies, which is left out, and can change the value by a third or more. This cell is nearly made up of copies of a smaller one, whose branches it folds together, so tunnelling's share isn't settled. In our test, on structures that a learned potential relaxed and with its forces, practically pure MgO, Si and AlN in cells of 16 to 64 atoms got 11 to 25% less conductivity than in their own cells, and up to 22% of it counted as tunnelling, against under 1%.", "A separate calculation of its harmonic spectrum, by frozen waves, found no imaginary mode at its own wavevectors."]}, "run_times": {"this_property": ["Drawing of randomly displaced supercells: 2 s on 4 vCPUs (AMD EPYC).", "r²SCAN+rVV10 single point, 90 runs: from 7 s (48 atoms, 4 k-points) to 69 s (80 atoms, 2×2×2 k-mesh) on 16 vCPUs, summing to 41 min.", "r²SCAN DFPT permittivity and Born charges with their ground state (16 atoms, 60 k-points, further k-points of its own for the field's response): 3.2 min on 16 vCPUs (Intel Xeon).", "phono3py and FourPhonon, phonon Boltzmann transport with three-phonon scattering and randomly sampled four-phonon processes, after a fit of force constants to given forces (16 atoms, 567 three-phonon q-points): 7.3 min on 16 vCPUs (AMD EPYC).", "Together these used 14 vCPU-hours."]}}